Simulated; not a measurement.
{"formula": "TlCu6O8Cl", "space_group": "Fm-3m", "property": "magnetic ordering temperature, exchange couplings and magnons", "method": {"name": "r²SCAN linear response, with a classical Monte Carlo", "program": "The DFT code and UppASD 6.0.2"}, "notes": ["These values belong to the calculated collinear order, which may well not be the real one, and another order would have others.", "The spins are turned slightly, with all the electrons free to relax, and the energy is mapped on E = −Σ J e·e over pairs of unit vectors, so a positive J favours parallel spins.", "The model leaves out anisotropy, which can hold a collinear order against a small gain.", "The Curie–Weiss temperature is much rougher than an ordering temperature, and can have the wrong sign where couplings compete.", "A coupling's neighbours are the number of such pairs that an atom of its first site has, on average.", "The values leave out spin–orbit coupling.", "The remaining notes are on the crystal's structure and ground state.", "Without a U, r²SCAN can turn an insulating oxide or halide with moments into a metal.", "r²SCAN can give a metal moments that are too large, or that the real one lacks, and can choose the wrong order."], "caution": "Some of these results are doubtful; see the notes after them.", "structure": {"cell": {"a": 9.17}, "sites": [["Tl", "4a", 0, 0, 0], ["Cu", "24d", 0, 0.25, 0.25], ["Cl", "4b", 0.5, 0.5, 0.5], ["O", "32f", 0.1453, 0.1453, 0.1453]], "relaxed_in": "r²SCAN", "starting_structure": "a calculated one, made by putting other elements into a structure from the Materials Project or the Crystallography Open Database and relaxing it with the learned potential PET-OMat"}, "values": {"curie_temperature_K": null, "mean_field_temperature_K": null, "curie_weiss_temperature_K": 75, "model_keeps_the_order": false, "magnon_bandwidth_meV": null, "mean_spins_with_what_they_induce_μB": {"Cu": 0.6}, "chief_couplings": [{"pair": "Cu–Cu", "distance_Å": 3.24, "neighbours": 2.67, "spins": "parallel", "J_meV": 6.53}, {"pair": "Cu–Cu", "distance_Å": 3.24, "neighbours": 2.67, "spins": "parallel", "J_meV": 3.45}, {"pair": "Cu–Cu", "distance_Å": 3.24, "neighbours": 2.67, "spins": "opposed", "J_meV": -0.9}, {"pair": "Cu–Cu", "distance_Å": 4.59, "neighbours": 4, "spins": "33% opposed", "J_meV": 1.83}, {"pair": "Cu–Cu", "distance_Å": 4.59, "neighbours": 0.667, "spins": "opposed", "J_meV": 1.0}, {"pair": "Cu–Cu", "distance_Å": 4.59, "neighbours": 1.33, "spins": "parallel", "J_meV": 0.4}, {"pair": "Cu–Cu", "distance_Å": 5.62, "neighbours": 16, "spins": "33% opposed", "J_meV": {"from": -2.66, "to": 0.7}}, {"pair": "Cu–Cu", "distance_Å": 6.48, "neighbours": 12, "spins": "parallel", "J_meV": {"from": -3.73, "to": 4.8}}, {"pair": "Cu–Cu", "distance_Å": 7.25, "neighbours": 16, "spins": "33% opposed", "J_meV": {"from": -0.59, "to": -0.12}}, {"pair": "Cu–Cu", "distance_Å": 8.58, "neighbours": 32, "spins": "33% opposed", "J_meV": {"from": -0.25, "to": 0.29}}, {"pair": "Cu–Cu", "distance_Å": 9.17, "neighbours": 6, "spins": "parallel", "J_meV": {"from": -1.32, "to": 0.08}}]}, "ground_state": {"method": "r²SCAN", "program": "dft", "energy_above_hull_meV_per_atom": 0, "magnetic_order": "ferrimagnetic"}, "notes_on_the_results": {"notes": ["An oxide or a halide without a gap is often a false metal, whose couplings can be far from the real crystal's.", "In this calculation it is a metal. The moment on O (0.13 μB) counts as induced, and not as a spin. Induced moments are by Hirshfeld's partitioning.", "All of one atom's couplings add up to: Cu +31.0 meV. In such a sum each counts as positive where it favours this order. The model fades them out between 12 and 24 Å, and each sum is of the faded ones, though the chief couplings are given whole. Pairs that the crystal's symmetry relates have different couplings in this order, which no Heisenberg model on a rigid lattice would give. One cause may be that the order strains the cell, so that the pairs' lengths differ from those listed by up to 0.03 Å. The couplings are therefore averaged, and then add up to: Cu +8.22 meV. In the model, parallel spins lie 5.8 meV per spin below this order, with the structure held.", "Cooled in UppASD, the model ends in a spiral or canted state, 5.8 meV per spin below this order. That gain is 58.4% of the cooled state's energy. In that state the Cu–Cu pairs at 3.24 Å that are opposed in this order have a mean cosine of +0.97, and the Cu–Cu pairs at 5.62 Å that are opposed in this order have a mean cosine of +0.94. That is for the averaged couplings. With those that were calculated, a small turn lowers this order's energy markedly, so a canted state or another order may lie lower.", "In a classical Monte Carlo (UppASD) the cooled state orders at 35 K, against 77 K in mean field. Since that state isn't the collinear order that was calculated, neither of its temperatures is given as a value. Couplings from small turns may not hold so far from the calculated order, so they suggest only that turning some spins would lower it. Moments this small change their size as they turn, which the model leaves out, so the temperatures may be wrong by a factor of two or more. In a ferrimagnet the Curie–Weiss temperature describes only the susceptibility far above the transition, and says little about the transition itself.", "The response is on a k-mesh of 512 points, with a smearing of 0.1 eV.", "A metal's distant couplings converge slowly. In our test on 142 metals of up to 16 atoms, by the force theorem, a k-mesh 1.5 times as fine, with the couplings faded out by 36 Å, changed the mean-field temperature by a median 1%. It changed those stiffnesses and magnon speeds that we would give as values by a median 3%, and one in ten by over 14%, and it reversed the order's stability against small turns in 9 of the metals.", "The remaining notes are on the crystal's structure and ground state.", "In its magnetic order, a distortion strains the crystal by up to 0.5% and shifts atoms by up to 0.03 Å, which is averaged out in the structure that is given."]}, "run_times": {"this_property": ["r²SCAN single point (16 atoms, 72 k-points, spin-polarised, light settings): 23 s on 4 vCPUs (Intel Xeon).", "r²SCAN single point with exchange couplings (16 atoms, 8×8×8 k-mesh, spin-polarised): 11 min on 16 vCPUs (Intel Xeon).", "UppASD, classical Heisenberg Monte Carlo temperature scan with the model's ground state (6 spins and 5,390 couplings per cell, supercells of some thousands of spins): 10 min on 4 vCPUs (Intel Xeon).", "Together these used 3.6 vCPU-hours."]}}